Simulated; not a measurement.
{"property": "migration barrier, by several methods", "host": "BN", "host_structure": "zinc-blende", "defect": "interstitial Cl", "charge": 1, "unpaired_electrons": 0, "definition": "The highest point of the lowest path that was found on which the guest can travel without end in at least one direction, counted from the defect's lowest form (a form is a relaxed local minimum), at a fixed charge and spin. As for diffusion in equilibrium, the path needn't pass through that form, though a guest that starts there has to get out of it first. The guest may take a host atom's site while that atom stays beside it (within 3.3 Å for the lowest form, unless the path has a lower one, and about 4.7 Å on the way, or 0.3 Å more in the larger cell). It leaves out the energy to form the defect, and any trapping at others. That path is r²SCAN's, for travel in all three dimensions. A rough first look in r²SCAN tried the charges +1 and −1. This one was taken as the lowest of those over part of the gap. It needn't be the stable one at a given Fermi level.", "in_every_method": "The structures are r²SCAN's, in fixed supercells on the host's r²SCAN lattice, and the other methods' values are at those. A method shares the doubts of those that it builds on. There is no zero-point, thermal or spin–orbit term, and the two functionals have no added dispersion term. The values are for supercells with no spin polarisation, and a state with opposite moments on two parts of the defect can be lower. A charged cell has a uniform background, and no correction, which would nearly cancel in a barrier.", "check_against_measurements": "Only the two functionals were set against measurements of anything like this defect. The search can miss a lower form or path, which no later method would mend, and a measured barrier can include trapping or be along a harder direction.", "methods": [{"method": "r²SCAN", "program": "dft", "how": "Plane-wave PAW DFT, on the host's r²SCAN lattice, with the supercell fixed and all atoms free. Forms were relaxed from many starts and joined by climbing-image elastic bands, in r²SCAN at 420 eV, in 128 sites with one mean-value k-point. The search then went on from its low forms and hops in 432 sites with the Γ point. In all it took 131 relaxations and 98 bands in r²SCAN. r²SCAN's barrier is from single points on the deciding structures, at 520 eV with one mean-value k-point. Those runs were made earlier, and aren't among the times below.", "known_error": "It missed 10 loosely measured barriers of interstitials, most in nitrides, by 0.43 eV on average (at worst 1.15 too low).", "barrier_eV": 2.88}, {"method": "HSE06", "program": "dft", "how": "r²SCAN's value, plus the change from r²SCAN to HSE06 in self-consistent single points, in 128 sites at 520 eV with one mean-value k-point.", "known_error": "With its own structures it did about as well as r²SCAN on those.", "barrier_eV": 2.86}, {"method": "RPA+ on r²SCAN's orbitals", "program": "dft", "how": "r²SCAN's value, plus the change from r²SCAN to exact exchange with random-phase correlation and a local short-range correction, evaluated once on r²SCAN's orbitals. That is for the whole cell of 128 sites at 500 eV, without the cores' correlation, at the one k-point (½, ½, 0).", "known_error": "It wasn't checked on this sort of defect, and was no nearer than r²SCAN to other guests' measured barriers. Another k-point moved its change by up to 0.24 eV in a test with a small gap, and by 0.03 or less in four others.", "barrier_eV": 2.68, "each_run_with_its_scf": ["13.4 minutes on 32 vCPUs, with 21 GiB", "14.2 minutes on 32 vCPUs, with 21 GiB"]}, {"method": "RPA+ on HSE06's orbitals", "program": "dft", "how": "HSE06's value, plus the change from HSE06 to exact exchange with random-phase correlation and a local short-range correction, evaluated once on HSE06's orbitals. That is for the whole cell of 128 sites at 500 eV, without the cores' correlation, at the one k-point (½, ½, 0).", "known_error": "It wasn't checked on this sort of defect, and was no nearer than r²SCAN to other guests' measured barriers. Other k-points moved its change by up to 0.05 eV in five hops in Si and Ge.", "barrier_eV": 2.71, "each_run_with_its_scf": ["16.1 minutes on 32 vCPUs, with 27 GiB", "15.1 minutes on 32 vCPUs, with 28 GiB"]}, {"method": "CCSD(T) embedded in RPA+", "program": "dft", "how": "The value in RPA+ on HSE06's orbitals, plus the change when coupled cluster with singles, doubles and perturbative triples replaces it for 46 electrons on and around 1 Cl, 5 N and 6 B, in the same cell and at the same k-point. It keeps about 8 to 11 virtual natural orbitals for each occupied one, with an MP2 correction for more. The rest of the crystal stays in RPA+.", "known_error": "It wasn't checked on this sort of defect, and was no nearer than r²SCAN to other guests' measured barriers. A larger region or more virtual orbitals moved it by up to 0.03 eV in five simple closed-shell hops.", "barrier_eV": 2.74, "each_run_with_its_scf_and_rpa": ["31.4 minutes on 32 vCPUs, with 27 GiB", "35.1 minutes on 32 vCPUs, with 27 GiB"]}], "warnings_in_those_runs": {"correlation_precision": "With these settings, the correlated method runs partly below double precision."}, "structures": {"about": "r²SCAN's places in the smaller cell, in Å, of the atoms near the change, at the minimum and then at the saddle, where like atoms are paired by nearness. The saddle needn't lie beside the minimum, so the arrows needn't show a single hop, and an atom's periodic image may be nearer to the guest than the place that is shown. A star marks CCSD(T)'s region.", "unit_cell_ang": [[3.61, 0.0, 0.0], [0.0, 3.61, 0.0], [0.0, 0.0, 3.61]], "supercell_ang": [[0.0, 7.219, 7.219], [7.219, 0.0, 7.219], [7.219, 7.219, 0.0]], "atoms": ["Cl* 0.00 0.00 0.00 → 0.79 -0.60 0.04", "N* -1.56 1.55 0.63 → -0.49 0.17 0.18", "N* -1.78 1.78 -0.64 → -1.81 1.79 0.01", "B* -2.63 0.75 1.11 → -2.68 0.84 0.93", "B* -0.76 2.62 1.11 → -0.83 2.63 0.91", "B* -0.97 0.97 -1.38 → -0.98 0.92 -0.93", "B* -0.98 -1.15 1.09 → -1.05 -0.97 1.00", "B* 1.11 -1.12 -1.02 → 1.25 -1.27 -1.33", "B* 1.14 0.98 1.09 → 1.15 1.00 1.11", "N* 1.91 -1.91 0.00 → 2.07 -2.04 -0.03", "N* -1.75 -0.19 1.96 → -1.83 -0.07 1.90", "N* 0.18 1.74 1.96 → 0.10 1.75 1.85", "N 1.91 -0.09 1.83 → 1.96 -0.06 1.91", "B 2.82 -1.00 0.90 → 2.89 -1.01 0.93", "N 0.09 -1.91 1.82 → 0.06 -1.89 1.84", "B -2.70 2.70 -1.09 → -2.65 2.64 -0.90", "N -3.56 1.70 1.88 → -3.55 1.73 1.82", "N -1.71 3.55 1.88 → -1.72 3.52 1.82", "N 1.90 -0.10 -1.82 → 1.99 -0.12 -1.95", "N -1.74 -0.15 -1.94 → -1.74 -0.09 -1.83", "B 1.00 -2.82 0.90 → 1.00 -2.84 0.91", "B -0.79 0.79 2.80 → -0.83 0.81 2.75", "N -1.74 -1.91 0.02 → -1.75 -1.91 0.00", "N 0.09 -1.91 -1.81 → 0.10 -1.97 -1.91", "N 0.15 1.73 -1.94 → 0.08 1.69 -1.78", "N 1.91 1.73 0.02 → 1.91 1.72 0.02", "N -3.48 -0.07 0.02 → -3.53 -0.09 0.00", "N 0.06 3.47 0.02 → 0.08 3.51 0.01", "B -2.63 2.62 2.75 → -2.63 2.62 2.72", "B 2.81 0.80 -0.89 → 2.82 0.79 -0.91", "B -2.62 -0.98 -0.90 → -2.64 -1.00 -0.91", "B 0.99 -1.00 2.74 → 0.99 -0.99 2.75", "N -3.50 3.50 -0.01 → -3.50 3.50 0.00", "B -0.81 -2.81 -0.89 → -0.80 -2.81 -0.90", "B 0.97 2.62 -0.90 → 0.98 2.61 -0.89", "N 3.70 -0.10 0.01 → 3.71 -0.10 0.00", "N -1.71 1.71 3.64 → -1.72 1.72 3.63", "B -4.40 2.59 0.90 → -4.43 2.62 0.91", "B -2.60 4.40 0.90 → -2.61 4.41 0.91", "B 1.02 0.81 -2.77 → 0.99 0.80 -2.73", "B -0.81 -1.02 -2.77 → -0.82 -0.99 -2.74", "N 0.09 -3.70 0.00 → 0.10 -3.70 0.00", "B 2.82 -2.82 -0.90 → 2.89 -2.87 -0.94", "N -3.60 1.73 -1.91 → -3.52 1.71 -1.81", "N -1.73 3.59 -1.91 → -1.71 3.51 -1.81"]}, "run_times": ["r²SCAN single point, in the DFT code, 2 runs (129 atoms): 8 to 10 s each on 16 vCPUs (AMD EPYC).", "HSE06 single point, in the DFT code, 2 runs (129 atoms): 32 s each on 16 vCPUs (AMD EPYC).", "RPA+ single point on r²SCAN's orbitals, in the DFT code, 2 runs (129 atoms): 808 to 855 s each on 32 vCPUs (AMD EPYC).", "RPA+ single point on HSE06's orbitals, in the DFT code, 2 runs (129 atoms): 908 to 966 s each on 32 vCPUs (AMD EPYC).", "CCSD(T) within RPA+ single point on HSE06's orbitals, in the DFT code, 2 runs (129 atoms): 1,887 to 2,106 s each on 32 vCPUs (AMD EPYC)."]}